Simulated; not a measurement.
{"formula": "La3BiO4Se3", "space_group": "Amm2", "property": "Seebeck coefficient against doping and temperature", "of": {"carriers": "holes"}, "method": {"name": "Boltzmann equation at a constant relaxation time, on HSE06's bands with spin–orbit coupling, as our own script fitted them to its levels and r²SCAN's", "program": "The DFT code and BoltzTraP2 26.3.1", "known_error": "In our only tests with gaps over 1 eV in r²SCAN, on three oxides and TiCoSb, whose gaps reach 2.2 eV, it fell short of all 14 measured coefficients, typically by a third."}, "notes": ["BoltzTraP2 interpolated the bands from 674 k-points that symmetry leaves distinct, and misses further points near the edges by about 3 meV.", "Each mass is that of one parabolic band with as many holes and the same conductivity or Seebeck coefficient.", "While one sign of carrier conducts, the coefficient depends on how the relaxation time changes with energy, and not on its length. The second set of values has scattering in proportion to the density of states, which in doped crystals missed measurements by more, nearly always falling short, and sometimes had the wrong sign.", "The highest power factor is sought among the dopings of 10¹⁷ to 10²¹ per cm³ that give the coefficient the carriers' own sign, and leave the Fermi level within 0.5 eV of the gap.", "Doping only moves the Fermi level in the static crystal's bands, which is crude at 10²¹ per cm³. Phonon drag and polarons are left out, and whether the crystal can be so doped or so heated isn't calculated.", "The remaining notes are on the crystal's structure and ground state.", "Without spin–orbit coupling, the gap in r²SCAN of a compound of Pb, Bi or Po can be far wider than the real one, as it is in PbTe and Bi₂Te₃.", "With spin–orbit coupling a gap in r²SCAN is usually too narrow, so it needn't be nearer the real one than the gap without."], "caution": "Some of these results are doubtful; see the notes after them.", "values": {"net_doping_per_cm3": [1e+18, 1e+19, 1e+20, 1e+21], "seebeck_coefficient_microvolt_per_K": {"300 K": [646, 449, 263, 95], "600 K": [730, 532, 334, 136], "900 K": [756, 558, 359, 156]}, "seebeck_coefficient_with_scattering_by_density_of_states_microvolt_per_K": {"300 K": [523, 329, 166, 86], "600 K": [673, 476, 287, 132], "900 K": [735, 537, 341, 158]}, "seebeck_coefficient_by_axis_microvolt_per_K": {"a": {"300 K": [687, 489, 292, 99], "600 K": [741, 543, 343, 137], "900 K": [760, 561, 362, 155]}, "b": {"300 K": [566, 369, 189, 81], "600 K": [690, 492, 300, 138], "900 K": [748, 549, 353, 169]}, "c": {"300 K": [578, 381, 198, 27], "600 K": [652, 454, 256, 58], "900 K": [681, 483, 284, 80]}}, "conductivity_over_relaxation_time_1e18_per_ohm_m_s": {"300 K": [0.037, 0.37, 4.0, 47], "600 K": [0.043, 0.43, 4.3, 44], "900 K": [0.042, 0.42, 4.2, 41]}, "conductivity_over_relaxation_time_by_axis_1e18_per_ohm_m_s": {"a": {"300 K": [0.072, 0.74, 8.6, 120], "600 K": [0.1, 1.0, 10, 110], "900 K": [0.1, 1.0, 10, 100]}, "b": {"300 K": [0.032, 0.32, 2.9, 17], "600 K": [0.022, 0.22, 2.1, 18], "900 K": [0.02, 0.2, 1.9, 18]}, "c": {"300 K": [0.0056, 0.056, 0.52, 2.8], "600 K": [0.0036, 0.036, 0.34, 2.1], "900 K": [0.0025, 0.024, 0.24, 1.6]}}, "undoped_seebeck_coefficient_microvolt_per_K": {"900 K": 743}, "undoped_seebeck_coefficient_with_scattering_by_density_of_states_microvolt_per_K": {"900 K": 545}, "undoped_seebeck_coefficient_by_axis_microvolt_per_K": {"a": {"900 K": 1257}, "b": {"900 K": -217}, "c": {"900 K": -486}}, "undoped_conductivity_over_relaxation_time_1e18_per_ohm_m_s": {"900 K": 7.7e-05}, "undoped_conductivity_over_relaxation_time_by_axis_1e18_per_ohm_m_s": {"a": {"900 K": 0.00015}, "b": {"900 K": 6.7e-05}, "c": {"900 K": 1.2e-05}}, "undoped_carriers_of_each_sign_per_cm3": {"900 K": 1500000000000000.0}, "fermi_level_below_the_valence_band_top_eV": {"300 K": [-0.1, -0.04, 0.02, 0.14], "600 K": [-0.28, -0.16, -0.04, 0.12], "900 K": [-0.48, -0.3, -0.12, 0.1]}, "conductivity_mass_in_electron_masses": {"300 K": [0.76, 0.76, 0.71, 0.6], "600 K": [0.66, 0.66, 0.65, 0.64], "900 K": [0.67, 0.67, 0.67, 0.68]}, "seebeck_mass_in_electron_masses": {"300 K": [3.3, 3.3, 3.5, 3.4], "600 K": [3.1, 3.1, 3.1, 2.7], "900 K": [2.6, 2.6, 2.5, 2.2]}, "highest_power_factor_over_relaxation_time_1e10_W_per_m_K2_s": {"300 K": 48, "600 K": 87, "900 K": 100}, "doping_at_that_power_factor_per_cm3": {"300 K": 6e+20, "600 K": 7e+20, "900 K": 7e+20}, "seebeck_coefficient_at_that_power_factor_microvolt_per_K": {"300 K": 134, "600 K": 173, "900 K": 184}, "gap_of_these_bands_eV": 1.98}, "structure": {"cell": {"a": 8.495, "b": 4.069, "c": 13.265}, "sites": [["La", "2a", 0, 0, 0], ["La", "4c", 0.2378, 0, 0.3121], ["Bi", "2b", 0.5, 0, 0.9776], ["O", "2a", 0, 0, 0.4127], ["O", "2b", 0.5, 0, 0.3862], ["O", "4c", 0.2494, 0, 0.9084], ["Se", "2a", 0, 0, 0.6892], ["Se", "4c", 0.3534, 0, 0.6407]], "relaxed_in": "r²SCAN", "starting_structure": "a calculated one, made by putting other elements into a structure from the Materials Project or the Crystallography Open Database and relaxing it with the learned potential PET-OMat"}, "ground_state": {"method": "r²SCAN", "program": "dft", "energy_above_hull_meV_per_atom": 25, "magnetic_order": "none"}, "notes_on_the_results": {"notes": ["The bands are r²SCAN's, corrected by a fit to HSE06's own levels at 53 k-points. Near the edges the fit misses a point that is left out of it by about 10 meV, on average.", "The bands have a gap of 1.98 eV, against a gap of 1.55 eV in r²SCAN with spin–orbit coupling. HSE06 places f bands only roughly, so these results would be unreliable if the narrow f bands of La lay near a band edge, which this calculation doesn't tell.", "Within 0.3 eV of their top, the valence bands have maxima at the zone-boundary point k = (0.5, 0, 0) (one valley) and at a point near k = (0.5, 0.21, 0) (2 valleys, 0.04 eV lower). Here k is in the reciprocal axes of the conventional cell. Near the conduction band's bottom the fit misses one of HSE06's own levels by 32 meV. Valleys with a barrier of under 15 meV between them count as one.", "The undoped values hang on the gap, and the coefficient above all on the assumption that electrons and holes have the same relaxation time. At 900 K they hold only for a perfect crystal, since a real one's defects can outnumber so few carriers. At 900 K the coefficient can be tens of μV/K off, since the sums count no state over 18 kT from the Fermi level. At 300 and 600 K the gap is too wide for the sums to give them.", "The values without an axis are for grains of all orientations side by side. It can conduct under 5% as well along c as it does at best, so the coefficient there is of little use."]}, "run_times": {"this_property": ["r²SCAN+SOC single point with band energies, 13 runs (11 atoms, 48 k-points): from 14 s (bands at 8 k-points) to 95 s (bands at 83 k-points) on 16 vCPUs, summing to 11 min.", "Gaussian-process model of a hybrid's correction to the bands, 4 runs: 2 to 5 s each on 4 vCPUs (AMD EPYC), summing to 12 s.", "HSE06+SOC single point with band energies, 3 runs (11 atoms, 24 k-points, light settings): from 2.2 min (bands at 12 k-points) to 4.8 min (bands at 18 k-points) on 16 vCPUs, summing to 9.5 min.", "BoltzTraP2, band interpolation and Boltzmann transport (11 atoms, 12 bands, 674 irreducible k-points): 20 s on 4 vCPUs (AMD EPYC).", "BoltzTraP2, band interpolation and search for valleys (11 atoms, 12 bands, 674 irreducible k-points): 18 s on 4 vCPUs (AMD EPYC).", "Together these used 5.4 vCPU-hours."]}}